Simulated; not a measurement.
{"formula": "DySb", "space_group": "Fm-3m", "property": "surface energy and work function", "of": {"face": "(1 1 0)", "termination": "half a plane of DySb, with DySb at 2.18 Å beneath it as cut"}, "method": {"name": "r²SCAN+rVV10 on a slab", "program": "our DFT code", "known_error": "In our r²SCAN tests, work functions were 0.2 eV too low on average and up to 0.7 (37 faces of 16 crystals), and five elements' mean surface energies within 21% of measurement; compounds' are untested."}, "notes": ["The surface stress is rough: in our test on one face of a metal, it went from 0.8 to 1.9 N/m with the mesh and the thickness.", "The cut leaves half of one plane on each side, and a face that ends in a whole plane can have very different values.", "The cut breaks 14.9 Dy–Sb (3.08 Å) bonds per nm², for the two new faces together.", "The slab is bare and stoichiometric. A learned potential (PET-OMat) chose its cut and starting positions, from which r²SCAN+rVV10 relaxed it. A reconstruction may have been missed, and no other thickness was tried.", "The values leave out spin–orbit coupling.", "The remaining notes are on the crystal's structure and ground state.", "Dy is calculated as trivalent, with its 4f electrons held in the core, so their moment and levels are left out. Its PAW file is pslibrary's, regenerated with an added f projector that was set by agreement with VASP.", "The ground state's values with spin–orbit coupling are our DFT code's without it, plus the changes that VASP finds in r²SCAN, since our DFT code can't add it with our PAW files that hold 4f electrons in the core."], "structure": {"cell": {"a": 6.157}, "sites": [["Dy", "4a", 0, 0, 0], ["Sb", "4b", 0.5, 0.5, 0.5]], "relaxed_in": "r²SCAN+rVV10", "starting_structure": "a measured one from the Crystallography Open Database", "slab": {"atoms": 28, "thickness_A": 15.2, "surface_cell": {"a": 6.16, "b": 8.71, "gamma": 90.0}}}, "values": {"surface_energy_J_per_m2": 1.14, "work_function_eV": 4.21, "tensile_surface_stress_averaged_over_directions_N_per_m": 0.6, "outer_atoms_move_out_from_slab_middle_A": {"Dy": -0.27, "Sb": 0.07}}, "ground_state": {"method": "r²SCAN+rVV10", "program": "our DFT code", "energy_above_hull_meV_per_atom": 0, "magnetic_order_without_4f_moments": "none"}, "notes_on_the_results": {"notes": ["Another cut of this face gives 1.35 J/m²."]}, "run_times": {"this_property": ["The learned potential PET-OMat, first guess at the structure, which DFT may not use (2 atoms): 9 s on 4 vCPUs (Intel Xeon).", "The learned potential PET-OMat, screening and relaxations of candidate slabs, 3 runs (at most 112 atoms): from 24 s (1 face) to 43 s (8 faces) on 16 vCPUs (AMD EPYC), summing to 93 s.", "Our DFT code, r²SCAN+rVV10 relaxation in a fixed cell, 5 runs (cell with vacuum): from 12 s (10 atoms, 81 k-points, 4 steps) to 54 s (28 atoms, 30 k-points, 4 steps) on 16 vCPUs (AMD EPYC), summing to 2.4 min.", "Our DFT code, r²SCAN+rVV10 single point, 5 runs: from 27 s (10 atoms, 169 k-points, cell with vacuum) to 69 s (4 atoms, 1,976 k-points) on 4 vCPUs (AMD EPYC), summing to 4.0 min.", "Our DFT code, r²SCAN+rVV10 single point, 4 runs (cell with vacuum): from 18 s (14 atoms, 117 k-points) to 46 s (28 atoms, 63 k-points) on 16 vCPUs (AMD EPYC), summing to 2.0 min.", "Together these used 1.9 vCPU-hours.", "These runs were for 5 cuts of its faces together."]}}